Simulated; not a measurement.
{"formula": "RbPuO(PO4)", "space_group": "C2/c", "property": "magnetic ground state among collinear orders", "method": {"name": "r²SCAN", "program": "dft", "known_error": "On compounds of Ce, Yb and the actinides in our tests, it told rightly whether a magnet has a net moment or is an antiferromagnet in 29 of 41, and gave moments to 30 of 43 that have no magnetic order."}, "notes": ["The moments are spins alone, and a site's is that within a sphere whose radius is about 0.4 of its atom's shortest bond.", "A label such as O1 counts that element's sites, in the structure's order.", "The values with spin–orbit coupling rest on a further run, with no atom moved and the spins started along c. All the others leave it out. A small change in an actinide's spin doesn't show that the coupling matters little.", "A partly filled 5f shell has several states in r²SCAN, and a calculation can end in one that is up to 0.1 eV per atom above the lowest, with another gap and another ranking of the magnetic orders.", "The moments on plutonium are the spins alone, without the orbital moment, which opposes the spin and is usually as large or larger. The real moments on plutonium, and their order, may be quite different, or they may vanish.", "r²SCAN puts the filled 5f levels of plutonium too high and the empty ones too low, so the real gap may be much wider than r²SCAN's, as it was by 1.5 to 2 eV in our tests of three dioxides.", "With spin–orbit coupling a gap in r²SCAN is usually too narrow, so it needn't be nearer the real one than the gap without."], "caution": "Some of these results are doubtful; see the notes after them.", "values": {"magnetic_order": "ferromagnetic", "kind_of_order_is_decided_in_this_method": false, "net_moment_μB_per_formula_unit": 4.0, "magnetisation_T": 0.37, "site_moments_μB": {"Pu": 3.45, "O1": -0.11}, "with_spin_orbit": {"sizes_of_spin_moments_μB": {"Pu": 3.3}, "net_spin_moment_μB_per_formula_unit": 3.86}, "without_it_on_the_same_k_points": {"sizes_of_spin_moments_μB": {"Pu": 3.45}, "net_spin_moment_μB_per_formula_unit": 4.0}, "list_of_orders": [{"order": "parallel spins", "energy_meV_per_magnetic_atom": 0}, {"order": "spins opposed in none of the Pu–Pu pairs at 3.94 Å and half at 6.10 Å", "energy_meV_per_magnetic_atom": 0.1}, {"order": "spins opposed in none of the Pu–Pu pairs at 3.94 Å and all at 6.10 Å", "energy_meV_per_magnetic_atom": 0.4}, {"order": "spins opposed in half of the Pu–Pu pairs at 3.94 Å and half at 6.10 Å", "energy_meV_per_magnetic_atom": 14.1}, {"order": "spins opposed in all of the Pu–Pu pairs at 3.94 Å and all at 6.10 Å", "energy_meV_per_magnetic_atom": 26}]}, "structure": {"cell": {"a": 7.323, "b": 9.769, "c": 7.886, "beta": 115.72}, "sites": [["Rb", "4e", 0, 0.3393, 0.25], ["Pu", "4a", 0, 0, 0], ["P", "4e", 0, 0.6899, 0.25], ["O", "4e", 0, 0.0647, 0.25], ["O", "8f", 0.0763, 0.218, 0.6333], ["O", "8f", 0.174, 0.4034, 0.8824]], "relaxed_in": "r²SCAN", "starting_structure": "a calculated one from the Alexandria database"}, "ground_state": {"method": "r²SCAN", "program": "dft", "energy_above_hull_meV_per_atom": 67}, "notes_on_the_results": {"notes": ["By their coarse meshes of k-points, the list's energies can be several meV off.", "The magnetic order is undecided, since the lowest states are too close to rank with confidence. One of them has opposed spins and no net moment, and the values are for another. The pairs that O bridges at over 140° are Pu–O–Pu at 3.94 Å (144°).", "This is the lowest state found from ten collinear starts. The list's distances and energies, per Pu, are from rougher runs with fewer k-points, on the structure relaxed from parallel spins. With the full k-points, and relaxed only where that promised a gain, the best other state lies 0.3 meV per Pu higher. The list leaves out further states, from +14.2 up."]}}